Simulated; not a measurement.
{"formula": "CaCO3", "space_group": "Pnma", "property": "point defect", "of": {"defect": "Y on Ca's site"}, "method": {"name": "DD-RSH-CAM supercell at one k-point, with the atoms held where r²SCAN left them after a search in PBEsol, and corrected for its size", "program": "VASP 6.6.1, with our DFT code for the band gap and the permittivities, and pydefect 0.10.1 for the correction", "known_error": "Seventeen donors' levels were 0.19 eV from measured ones on average, but the six deeper than 0.1 eV were 0.4 off and the worst 1.7."}, "notes": ["Charges from +1 to −3 were calculated, in a supercell of 80 atoms whose images lie 9.9 Å apart. There, at one mean-value k-point, away from Γ, VASP relaxed 21 defect structures with PBEsol, and then, with r²SCAN, the best at each charge that the defect held. A relaxation stops, often at its first step in the second functional, once it is predicted to gain under 4 meV more in the first or 8 meV in the second, and that gain is counted. One that runs out of steps may have up to 50 meV left. The size correction (after Kumagai and Oba) uses a static permittivity of 6.9 to 12.1 by axis.", "This Y has its usual valence at a charge of +1, so at −1 and −3 the last electrons may be trapped on the host's atoms beside it. Only the nearest neighbours are listed, so longer bonds may be left out.", "In our tests on nine oxides of Zn, Cd or main-group metals, DD-RSH-CAM's gap was always wider than the measured one, by 0.7 eV on average. So this gap may be too wide, and levels may lie nearer one edge or both than is given.", "The remaining notes are on the crystal's structure and ground state.", "The gap in r²SCAN is typically 20 to 30% too narrow, by our tests."], "caution": "Some of these results are doubtful; see the notes after them.", "structure": {"cell": {"a": 5.694, "b": 4.956, "c": 7.945}, "sites": [["Ca", "4c", 0.2404, 0.25, 0.0848], ["C", "4c", 0.0866, 0.25, 0.7377], ["O", "4c", 0.0972, 0.25, 0.5769], ["O", "8d", 0.0884, 0.0258, 0.8195]], "relaxed_in": "r²SCAN", "starting_structure": "a measured one from the Crystallography Open Database"}, "values": {"host_band_gap_eV": 9.05, "stable_charges": null, "transition_levels": [{"charges": "+1/-1", "above_valence_band_eV": 6.29, "below_conduction_band_eV": 2.77}, {"charges": "-1/-3", "above_valence_band_eV": null, "below_conduction_band_eV": null}]}, "ground_state": {"method": "r²SCAN", "program": "our DFT code", "energy_above_hull_meV_per_atom": 0, "magnetic_order": "none"}, "notes_on_the_results": {"notes": ["VASP then ran DD-RSH-CAM on five of the defect's structures and on the perfect cell, with the atoms held. Those are the states that were stable in r²SCAN or might become so, and the hybrid hasn't tested any other charge. The valence-band top is the perfect cell's highest level, moved by r²SCAN's step from its k-point to the true top, and the gap of 9.1 eV is DD-RSH-CAM's by our DFT code. DD-RSH-CAM's share of exact exchange falls from 100% at short range to 36% at long range, which is the inverse of the crystal's electronic permittivity, and is half way between at 0.3 Å.", "The study in r²SCAN has these doubts. At a charge of −3, but for the move of the conduction-band bottom to HSE06's, electrons are bound hardly more deeply than in the perfect crystal, if at all, and may lie on the host. So that charge isn't counted. Whether a charge more negative than −1 is stable isn't known, since that turns on an energy that this method can't give. The hybrid ran only on its structures, so a level beside a charge of −3 isn't settled here either.", "As the Fermi level rises through the gap, the defect's charge seems to go from +1 to −1, then −3. (+1/−1) lies 6.29 eV above the valence-band top and 2.77 eV below the conduction-band bottom. It takes more than one electron at once (negative U), and there the charge 0 lies 1.04 eV higher. (−1/−3) isn't settled, and came out 6.72 eV above the valence-band top and 2.33 eV below the conduction-band bottom. It takes more than one electron at once (negative U), and there the charge −2 lies 1.14 eV higher.", "Counting from the valence-band top, the study from r²SCAN's energies, in HSE06's gap of 6.2 eV, has (+1/−1) at 4.34 eV; (−1/−3) at 4.81 eV. That puts (+1/−1) 1.87 eV and (−1/−3) 1.41 eV below HSE06's conduction-band bottom. Not all of that study's levels are settled.", "At a charge of +1, it has 9 O at 2.32 to 2.56 Å and 3 C at 2.85 to 2.89 Å, where Ca had 9 O at 2.40 to 2.65 Å and 3 C at 2.89 to 2.93 Å. At a charge of −1, it has 9 O at 2.28 to 2.64 Å and 3 C at 2.82 to 2.99 Å, where Ca had 9 O at 2.40 to 2.65 Å and 3 C at 2.89 to 2.93 Å. At a charge of −3, it has 9 O at 2.21 to 2.68 Å and 3 C at 2.75 to 3.04 Å, where Ca had 9 O at 2.40 to 2.65 Å and 3 C at 2.89 to 2.93 Å.", "At a charge of −3, DD-RSH-CAM leaves a force of 0.8 eV/Å, net of any in the perfect cell, on an atom, so that state might gain up to some tenths of an eV by relaxing."]}, "run_times": {"this_property": ["Our DFT code, r²SCAN DFPT permittivity and Born charges with their ground state (20 atoms, 54 k-points, further k-points of its own for the field's response): 39 s on 4 vCPUs (Intel Xeon 6975P-C).", "Our DFT code, RPA@r²SCAN dielectric matrix at one q-point with its ground state (20 atoms, 2 k-points, 935 empty bands, 150 eV screening cutoff): 15 s on 16 vCPUs (AMD EPYC).", "Our DFT code, DD-RSH-CAM single point (20 atoms, 24 k-points): 32 s on 16 vCPUs (Intel Xeon).", "Our DFT code, DD-RSH-CAM's screened stand-in single point with band energies (20 atoms, 24 k-points, bands at 1 k-point): 54 s on 16 vCPUs (Intel Xeon).", "Our DFT code, r²SCAN single point (20 atoms, 54 k-points): 15 s on 4 vCPUs (Intel Xeon).", "Our DFT code, HSE06 single point with band energies (20 atoms, 24 k-points, bands at 1 k-point): 47 s on 16 vCPUs (Intel Xeon).", "Our DFT code, r²SCAN single point with band energies (20 atoms, 90 k-points, bands at 4 k-points): 27 s on 4 vCPUs (Intel Xeon).", "Our DFT code, r²SCAN DFPT Γ-point phonons, permittivity and Born charges with their ground state (20 atoms, 54 k-points, further k-points of its own for the field's response): 48 s on 16 vCPUs (Intel Xeon).", "pydefect, finite-size charge corrections, 27 runs: 2 to 3 s each on 4 vCPUs, summing to 58 s.", "Its runs, timed or not, include those on the perfect crystal, and the semilocal search for the defect's structures."]}}